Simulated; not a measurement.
{"formula": "Li2O", "space_group": "Fm-3m", "property": "the gap and the moments in HISS, a hybrid with two range separations", "method": {"name": "a middle-range hybrid, starting from the crystal as relaxed in r²SCAN", "program": "dft", "run_in": "HISS", "in_general": "HISS has exact exchange only at middle range (Lucero et al., 2012). Spin–orbit coupling and zero-point motion are left out. Allowing for those, in our tests it usually beat HSE06 in main-group semiconductors above 1.5 eV (tetrahedral ones mostly within 0.3), copper and silver halides, and wide-gap ionic crystals, though there it stays too narrow. Narrower gaps were too wide, and transition-metal oxides' by up to 3 eV. The DFT code gives the levels and the moments, and our own scripts find the band edges among them.", "caveats": ["The authors of HISS fitted its three parameters partly to the band gaps of a small set of solids, and this crystal may have been among them."]}, "notes": ["The DFT code calculated the crystal as relaxed in r²SCAN, with no atom moved, in HISS, which has exact exchange only at middle range, on PBE: at most 36%, where two electrons are 0.8 Å apart, and none where they meet or are far apart."], "structure": {"cell": {"a": 4.573}, "sites": [["Li", "8c", 0.25, 0.25, 0.25], ["O", "4a", 0, 0, 0]], "relaxed_in": "r²SCAN", "starting_structure": "a measured one from the Crystallography Open Database"}, "values": {"band_gap_by_HISS_in_eV": 7.54, "excess_of_the_least_direct_gap_over_the_band_gap_by_HISS_in_eV": 0.68}, "notes_on_the_results": {"notes": ["Band gap (HISS): 7.54 eV, indirect, from Γ to X. The least direct gap is 8.21 eV, at Γ. r²SCAN's own gap is 5.77 eV, and its least direct gap is 6.20 eV."]}, "run_times": {"this_calculation": ["HISS single point with band energies (3 atoms, 6×6×6 k-mesh, bands at 1 k-point): 14 s on 16 vCPUs (Intel Xeon)."]}}